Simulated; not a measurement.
{"material": "amorphous SiO₂/largely crystalline HfO₂ with an oxide layer of 75% Dy and 25% Cs", "family": "dipole layers between amorphous silica and largely crystalline hafnia", "design": {"dopant": "Dy", "codopant": "Cs", "share": 25}, "added_cations_1e14_per_cm2": {"Cs": 1.81, "Dy": 5.44}, "method": "Learned potentials made this structure. NEP89 quenched the two films, and PET-MAD relaxed them, and then, with every mass set to 25 u, melted the middle of the stack at 5000 K, held it at 3200 K for 4.5 ps, cooled it to 1400 K in 9 ps and then to 100 K, and relaxed it. r²SCAN in our DFT code at 500 eV (PAW, Γ point, dipole correction) then relaxed it for up to 12 steps, towards 0.12 eV/Å. Atoms tagged 0 stayed where the potentials put them, and those tagged 2 moved as one body. The undoped stacks' and crystalline oxides' values were calculated beforehand in our DFT code, with the same PAW files. A threshold shift is the vacuum step of a blank, which is the same stack with a layer of HfO₂, less this stack's. The learned potential is poor for open 4f shells, so it melted Y in place of Dy, and only the DFT relaxation tells the two apart. There Dy is trivalent, with its 4f electrons held in the core, so their levels are left out of the gap.", "check_against_measurements": "This method missed its check: for six elements, differences between mean shifts were 0.32 V off, where 0.25 was allowed and predicting no change gives 0.44. That supports a large change's direction, and not its size. The other quantities are unchecked. No measured shift was compared for Cs. Measured with Dy alone, in other stacks: about −0.25 V from a 1 nm cap, of which an unknown share reached the interface (Van Elshocht et al., Journal of Vacuum Science and Technology B 27, 209, 2009).", "limits": "There is no silicon channel, gate metal or fixed charge, and the layer was put at the interface by hand. The potentials have no explicit long-range electrostatics. PET-MAD's energies favour large dipoles more than r²SCAN's do, so it probably exaggerates differences between layers. The slab's free faces can set its gap. The melt's height is fixed by an assumed volume for each oxide, which the added thickness mostly repeats.", "note": "This is one small glass. Its step scatters from glass to glass by 0.6 to 1.2 V, depending on the layer, so only the mean of many is a prediction. A state's shares are as our DFT code divides it among the atoms, and another division would give other shares.", "caution": "Some of these results are doubtful; see the notes after them.", "zero_of_the_shifts": "The blank only adds HfO₂ to HfO₂, which should shift nothing, yet its vacuum step lies 0.26 ± 0.05 V from that of the stack with no layer, for an unknown cause. So the zero of these shifts is unsure by about that much, and those from the blank were mostly more negative than the measured ones.", "threshold_shift_of_all_cells_V": {"mean": -0.76, "standard_error": 0.079, "cells": 125, "mean_from_the_stack_with_no_layer": -0.489}, "r2SCAN": {"vacuum_step_hafnia_less_silica_eV": 0.429, "slab_gap_eV": 3.578, "highest_filled_state_shares": {"O": 0.94, "Si": 0.0, "Hf": 0.02, "Cs": 0.0, "Dy": 0.04}, "lowest_empty_state_shares": {"O": 0.7, "Si": 0.26, "Hf": 0.0, "Cs": 0.01, "Dy": 0.02}, "threshold_shift_V": -1.825, "largest_force_left_eV_per_angstrom": 0.095, "dopants": {"Cs": {"effective_coordination_number": 7.77, "oxygen_bond_angstrom": 3.165, "share_of_its_oxygens_on_Si": 0.71, "share_of_its_oxygens_on_Hf": 0.29}, "Dy": {"effective_coordination_number": 5.08, "oxygen_bond_angstrom": 2.237, "share_of_its_oxygens_on_Si": 0.24, "share_of_its_oxygens_on_Hf": 0.67}}, "Si_O_Si_bridges": 45, "oxygens_on_one_Si": 6, "O_O_bonds": 0}, "structure_from_the_learned_potentials": {"cell_angstrom": [10.5, 10.5, 30.0], "elements": "O O Si O Si O O O O O Si Si O O O O O O O Si O O Si O O O O O Si O O O O Si O Si O Si O O Si O O O Si O O O Si O Si Si Si Si Si O O O O O O O O O Si Si Si Si O Si O Si O O O Hf O O O O O O O Hf Hf O O O O O Hf Hf O O O O O O Hf Hf O O Hf O Hf O O Hf Hf O Hf Hf O O Hf O Hf O O Hf O O O O O O Hf O Hf O O Hf O O O Hf O Hf Hf O O Hf Hf O O Cs Dy O Dy Dy Dy Cs O O O O Dy O O Dy O O", "tags": "111011001000011111000100110010101011101010011011010000000011000001111111212212121112222111212211112111111221122112221222212122221122111211222112111111111111111111", "positions_angstrom": [[2.571, 3.286, 12.145], [10.442, 4.688, 9.94], [1.21, 0.679, 9.415], [2.556, 7.418, 8.899], [1.791, 1.862, 12.146], [8.522, 1.358, 13.662], [2.048, 0.667, 8.072], [3.734, 3.728, 6.139], [1.218, 9.648, 9.991], [0.396, 8.59, 7.855], [4.088, 7.032, 8.549], [5.14, 9.681, 7.02], [4.251, 5.845, 7.462], [2.426, 0.706, 13.06], [4.246, 9.391, 12.266], [8.668, 3.844, 12.892], [0.323, 7.281, 10.179], [1.636, 5.67, 11.845], [7.866, 5.01, 7.75], [4.957, 4.532, 6.823], [5.914, 10.472, 8.222], [8.274, 10.431, 9.49], [1.022, 4.642, 8.713], [4.654, 8.32, 7.759], [6.153, 1.501, 14.986], [6.223, 9.172, 10.402], [7.579, 8.41, 8.05], [7.849, 2.363, 8.489], [9.124, 2.344, 12.548], [9.134, 9.117, 5.978], [0.24, 2.121, 12.564], [1.551, 3.405, 7.801], [6.757, 4.38, 10.058], [1.189, 8.236, 9.203], [6.453, 0.276, 12.611], [0.195, 5.918, 11.03], [6.847, 3.949, 16.388], [7.139, 3.821, 8.569], [4.31, 5.001, 11.537], [9.204, 5.132, 5.607], [2.768, 4.595, 11.222], [6.347, 9.361, 5.945], [3.873, 10.435, 6.347], [2.431, 4.724, 9.636], [5.863, 9.378, 11.999], [7.524, 7.031, 5.864], [6.758, 5.665, 12.097], [10.288, 1.377, 9.091], [2.306, 0.413, 6.489], [1.912, 1.516, 10.571], [7.704, 5.474, 6.201], [7.001, 9.549, 9.045], [0.225, 5.644, 5.994], [2.143, 3.384, 6.259], [7.676, 8.526, 6.425], [5.615, 3.677, 8.04], [6.231, 4.824, 5.795], [2.024, 1.841, 5.755], [5.118, 6.575, 9.784], [8.618, 2.009, 11.04], [0.423, 7.21, 5.538], [0.58, 5.734, 7.588], [1.295, 9.807, 5.823], [1.266, 4.502, 5.43], [0.193, 8.676, 6.263], [5.758, 5.439, 10.824], [8.205, 5.397, 12.823], [8.741, 1.466, 9.534], [9.418, 6.116, 11.958], [7.11, 0.584, 14.1], [7.559, 9.742, 14.88], [3.036, 9.687, 13.369], [9.178, 6.905, 22.736], [7.387, 2.927, 20.62], [7.428, 9.658, 24.509], [5.681, 8.369, 24.129], [3.88, 0.382, 20.9], [2.183, 4.385, 22.546], [4.01, 3.948, 16.315], [3.932, 1.975, 24.568], [7.454, 5.578, 20.89], [0.048, 2.997, 17.162], [3.904, 5.507, 20.915], [9.184, 3.126, 24.134], [0.43, 0.541, 23.035], [5.686, 4.377, 22.549], [0.434, 1.975, 24.562], [3.885, 1.238, 16.994], [0.48, 0.379, 20.914], [5.505, 2.647, 18.615], [9.179, 8.37, 24.128], [9.356, 9.675, 20.318], [3.926, 9.659, 24.503], [7.43, 7.218, 24.556], [3.937, 3.002, 20.643], [2.308, 2.897, 18.731], [4.382, 7.471, 17.425], [9.058, 7.857, 19.196], [7.43, 5.786, 23.029], [5.372, 2.52, 16.53], [7.454, 10.33, 20.798], [0.481, 8.366, 20.638], [5.58, 9.569, 20.447], [2.089, 0.284, 18.727], [2.124, 9.514, 20.406], [3.927, 7.22, 24.555], [3.93, 4.415, 24.501], [2.232, 4.168, 20.408], [0.495, 1.747, 18.693], [0.426, 9.66, 24.5], [3.928, 5.788, 23.029], [0.577, 6.845, 19.185], [8.605, 4.858, 18.727], [7.434, 1.973, 24.57], [3.931, 0.541, 23.041], [0.432, 4.416, 24.497], [7.483, 6.598, 18.985], [5.684, 9.628, 22.551], [2.181, 6.908, 22.731], [5.684, 3.123, 24.136], [2.183, 1.655, 22.747], [9.635, 0.266, 18.665], [5.68, 6.902, 22.739], [3.818, 8.348, 20.709], [2.178, 9.631, 22.545], [9.182, 4.38, 22.546], [2.183, 3.127, 24.132], [5.683, 1.652, 22.754], [3.872, 1.536, 19.093], [0.219, 3.028, 20.208], [9.181, 1.656, 22.75], [7.432, 0.538, 23.042], [0.456, 5.54, 20.775], [2.361, 5.552, 18.887], [4.953, 10.226, 18.692], [2.179, 8.372, 24.125], [2.166, 8.129, 18.741], [5.7, 3.987, 20.347], [0.429, 5.79, 23.024], [7.435, 4.414, 24.504], [9.174, 9.631, 22.549], [8.959, 4.035, 20.511], [4.029, 6.912, 19.332], [0.431, 7.22, 24.551], [6.061, 7.818, 19.684], [9.626, 9.229, 12.286], [1.818, 4.451, 16.907], [8.246, 6.004, 14.309], [3.574, 9.536, 17.096], [8.839, 4.797, 16.543], [2.937, 6.684, 13.877], [10.061, 9.006, 16.318], [3.53, 9.482, 14.899], [1.801, 5.59, 15.118], [5.577, 5.423, 18.869], [1.923, 8.531, 13.151], [5.338, 5.631, 16.568], [0.109, 6.053, 17.411], [6.63, 8.188, 12.705], [6.816, 7.692, 14.725], [4.942, 6.649, 14.69], [7.42, 6.67, 16.933]]}, "structure_after_r2SCAN": {"cell_angstrom": [10.5, 10.5, 30.0], "elements": "O O Si O Si O O O O O Si Si O O O O O O O Si O O Si O O O O O Si O O O O Si O Si O Si O O Si O O O Si O O O Si O Si Si Si Si Si O O O O O O O O O Si Si Si Si O Si O Si O O O Hf O O O O O O O Hf Hf O O O O O Hf Hf O O O O O O Hf Hf O O Hf O Hf O O Hf Hf O Hf Hf O O Hf O Hf O O Hf O O O O O O Hf O Hf O O Hf O O O Hf O Hf Hf O O Hf Hf O O Cs Dy O Dy Dy Dy Cs O O O O Dy O O Dy O O", "tags": "111011001000011111000100110010101011101010011011010000000011000001111111212212121112222111212211112111111221122112221222212122221122111211222112111111111111111111", "positions_angstrom": [[2.502, 3.363, 12.12], [10.453, 4.688, 9.95], [1.173, 0.686, 9.398], [2.556, 7.418, 8.899], [1.671, 1.982, 12.14], [8.375, 1.42, 13.636], [2.048, 0.667, 8.072], [3.734, 3.728, 6.139], [1.208, 9.662, 9.966], [0.396, 8.59, 7.855], [4.088, 7.032, 8.549], [5.14, 9.681, 7.02], [4.251, 5.845, 7.462], [2.326, 0.844, 13.05], [4.122, 9.578, 12.102], [8.518, 3.899, 12.886], [0.279, 7.283, 10.133], [1.66, 5.755, 11.805], [7.866, 5.01, 7.75], [4.957, 4.532, 6.823], [5.914, 10.472, 8.222], [8.251, 10.439, 9.518], [1.022, 4.642, 8.713], [4.654, 8.32, 7.759], [5.857, 1.611, 14.755], [6.168, 9.159, 10.345], [7.579, 8.41, 8.05], [7.849, 2.363, 8.489], [9.029, 2.414, 12.562], [9.134, 9.117, 5.978], [0.152, 2.27, 12.637], [1.551, 3.405, 7.801], [6.775, 4.388, 10.049], [1.189, 8.236, 9.203], [6.388, 0.358, 12.445], [0.198, 5.944, 11.021], [6.36, 4.072, 16.153], [7.139, 3.821, 8.569], [4.344, 4.942, 11.451], [9.204, 5.132, 5.607], [2.776, 4.652, 11.205], [6.347, 9.361, 5.945], [3.873, 10.435, 6.347], [2.431, 4.758, 9.614], [5.742, 9.457, 11.909], [7.524, 7.031, 5.864], [6.766, 5.782, 12.014], [10.249, 1.343, 9.001], [2.306, 0.413, 6.489], [1.75, 1.585, 10.573], [7.704, 5.474, 6.201], [7.001, 9.549, 9.045], [0.225, 5.644, 5.994], [2.143, 3.384, 6.259], [7.676, 8.526, 6.425], [5.615, 3.677, 8.04], [6.231, 4.824, 5.795], [2.024, 1.841, 5.755], [5.123, 6.592, 9.761], [8.646, 2.039, 11.023], [0.423, 7.21, 5.538], [0.58, 5.734, 7.588], [1.295, 9.807, 5.823], [1.266, 4.502, 5.43], [0.193, 8.676, 6.263], [5.763, 5.454, 10.788], [8.159, 5.476, 12.801], [8.734, 1.47, 9.529], [9.44, 6.12, 11.976], [6.903, 0.687, 13.989], [7.271, 9.842, 14.793], [2.836, 9.78, 13.125], [8.644, 7.105, 22.48], [6.863, 3.086, 20.378], [6.894, 9.858, 24.253], [5.147, 8.569, 23.873], [3.355, 0.573, 20.622], [1.649, 4.585, 22.29], [3.519, 4.033, 16.052], [3.398, 2.175, 24.312], [6.929, 5.744, 20.652], [-0.461, 3.186, 16.933], [3.372, 5.68, 20.666], [8.651, 3.327, 23.878], [-0.104, 0.741, 22.779], [5.152, 4.577, 22.293], [-0.1, 2.175, 24.306], [3.425, 1.322, 16.685], [-0.042, 0.577, 20.628], [4.993, 2.795, 18.332], [8.645, 8.57, 23.872], [8.823, 9.861, 20.055], [3.392, 9.86, 24.247], [6.896, 7.418, 24.3], [3.419, 3.169, 20.373], [1.795, 3.058, 18.47], [3.879, 7.592, 17.185], [8.533, 8.038, 18.97], [6.896, 5.986, 22.773], [4.91, 2.625, 16.256], [6.925, 10.502, 20.526], [-0.035, 8.554, 20.383], [5.055, 9.737, 20.204], [1.573, 0.448, 18.438], [1.605, 9.701, 20.159], [3.393, 7.42, 24.299], [3.396, 4.615, 24.245], [1.713, 4.331, 20.168], [-0.008, 1.91, 18.463], [-0.108, 9.861, 24.244], [3.395, 5.988, 22.773], [0.069, 7.016, 18.962], [8.099, 5.021, 18.528], [6.9, 2.173, 24.314], [3.397, 0.741, 22.785], [-0.102, 4.616, 24.241], [6.977, 6.76, 18.792], [5.15, 9.828, 22.295], [1.647, 7.108, 22.475], [5.151, 3.324, 23.88], [1.649, 1.856, 22.491], [9.117, 0.437, 18.391], [5.146, 7.102, 22.483], [3.29, 8.525, 20.483], [1.644, 9.831, 22.289], [8.648, 4.58, 22.29], [1.649, 3.327, 23.876], [5.149, 1.852, 22.498], [3.362, 1.702, 18.804], [-0.293, 3.21, 19.96], [8.647, 1.856, 22.494], [6.898, 0.739, 22.786], [-0.065, 5.719, 20.532], [1.842, 5.716, 18.651], [4.421, 10.352, 18.436], [1.645, 8.572, 23.869], [1.672, 8.303, 18.498], [5.179, 4.146, 20.124], [-0.105, 5.99, 22.768], [6.901, 4.614, 24.248], [8.64, 9.831, 22.293], [8.439, 4.188, 20.294], [3.525, 7.085, 19.113], [-0.103, 7.42, 24.295], [5.535, 7.984, 19.449], [9.405, 9.23, 12.223], [1.333, 4.651, 16.694], [8.119, 6.121, 14.263], [3.05, 9.628, 16.895], [8.38, 4.869, 16.391], [2.707, 7.016, 13.829], [9.732, 9.153, 16.167], [3.184, 9.326, 14.654], [1.503, 6.0, 15.063], [5.07, 5.578, 18.66], [1.721, 8.704, 12.701], [4.846, 5.716, 16.39], [-0.396, 6.207, 17.202], [6.415, 8.248, 12.654], [6.585, 7.75, 14.692], [4.732, 6.719, 14.487], [6.926, 6.766, 16.755]]}, "notes_on_the_results": {"known_limit": "Where our DFT code holds a lanthanide's 4f shell in the core, it uses pslibrary's PAW files with an added f projector. That projector was set by agreement with VASP, so a repeat in VASP isn't wholly independent. "}, "run_times": ["melt and quench of 2 cells with the learned potential PET-MAD, 64 runs (162 atoms): 1,912 to 5,877 s each on 4 vCPUs (AMD EPYC, Intel Xeon).", "r²SCAN relaxation in our DFT code, 126 runs (162 atoms): 134 to 1,678 s each on 16 vCPUs (AMD EPYC, Intel Xeon).", "HSE06 single point in our DFT code, 4 runs (162 atoms): 499 to 772 s each on 16 vCPUs (AMD EPYC)."]}